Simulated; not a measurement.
{"formula": "Ca4SbTe3", "space_group": "Pm-3m", "property": "optical response and colour of a metal", "method": {"name": "r²SCAN+rVV10", "program": "dft", "known_error": "In our tests on 21 metals, its reflectance near 633 nm missed the measured one by 4 percentage points in the median, but by 19 to 28 in copper, TiN and AuAl₂, and in an earlier test by 38 in VN."}, "notes": ["The spectrum is that of independent particles, without local fields or spin–orbit coupling. The free electrons' damping isn't calculated, but taken as 0.1 eV. The transitions between bands are smeared by 0.1 eV, and their lifetimes, which would smooth peaks and dips, are left out.", "A reflectance is a flat surface's at normal incidence, and the colour is that of its mirror reflection in daylight. They and ε are means over polarisations. The film is free-standing and has that mean ε, and the sunlight is AM1.5G. The sphere is far smaller than the wavelength, and a value for a range is a mean over photon energy.", "The lowest plasmon is taken as the first energy at which ε₁ rises through zero with an ε₂ under 2, or under 5 if that zero is sharp. The strongest peak of energy loss can lie far higher."], "structure": {"cell": {"a": 6.347}, "sites": [["Ca", "1a", 0, 0, 0], ["Ca", "3c", 0, 0.5, 0.5], ["Sb", "1b", 0.5, 0.5, 0.5], ["Te", "3d", 0.5, 0, 0]], "relaxed_in": "r²SCAN+rVV10", "starting_structure": "a calculated one from the Alexandria database"}, "values": {"unscreened_plasma_energy_of_free_electrons_eV": 2.22, "lowest_plasmon_eV": 1.17, "interband_onset_eV": null, "width_of_clear_window_above_plasmon_eV": 0.0, "reflectance_percent": {"450 nm": 24, "550 nm": 16, "633 nm": 12, "650 nm": 12}, "permittivity_at_633_nm": {"ε1": 4.2, "ε2": 0.84}, "interband_ε2": {"0.5 eV": 21, "0.75 eV": 6.4, "1 eV": 1.6, "1.25 eV": 0.58, "1.5 eV": 1.5, "2 eV": 0.72, "3 eV": 2.8, "5 eV": 9.1}, "colour_CIELAB": {"L*": 47, "a*": -1, "b*": -14, "C*": 14}, "sunlight_absorbed_by_an_opaque_piece_percent": 76, "daylight_through_a_10_nm_film_percent": 89, "absorption_of_a_small_sphere_in_water_um2_per_um3": {"400 to 700 nm": 2.8, "700 to 1350 nm": 12}, "mean_interband_ε2_from_800_to_2500_nm": 5.4}, "ground_state": {"method": "r²SCAN+rVV10", "program": "dft", "energy_above_hull_meV_per_atom": 105, "magnetic_order": "none"}, "notes_on_the_results": {"notes": ["With the transitions between bands, the lowest plasmon lies at 1.17 eV, where the mean ε₁ rises through zero and ε₂, with the free electrons' part, is 1.5.", "Up to 8 eV, the mean ε₂ of the transitions between bands has local peaks of 24 at 0.6 eV, 1.9 at 1.6 eV and 9.3 at 5.4 eV. It is already over 1 at 0.3 eV, the lowest energy that is looked at, so no onset is given. But it falls under 1 higher up. Counting only energies below 5 eV, it stays there longest from 1.88 eV, and that stretch ends at 2.70 eV. It is over 1 at the plasmon, so no clear window, in which it would stay under 1, opens there.", "Between 0.5 and 5 eV, a small sphere of it in water absorbs with its most prominent peak at 0.94 eV, where its cross-section for each volume is 47 μm² per μm³ and ε is −3.4 + 2.1i. The sphere's plasmon needs ε₁ near −3.5 and a small ε₂.", "The remaining notes are on the crystal's structure and ground state.", "Spin–orbit coupling takes the ground state's density of states at the Fermi level from 0.54 to 0.42 per eV per atom."]}, "run_times": {"this_property": ["r²SCAN+rVV10 single point with independent-particle optics (8 atoms, 256 k-points, 141 bands, k·p interpolation between the k-points): 60 s on 4 vCPUs (Intel Xeon)."]}}